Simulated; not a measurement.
{"formula": "FeTe2", "space_group": "Pnnm", "property": "point defect", "of": {"defect": "F on Te's site"}, "method": {"name": "HSE06 supercell at one k-point, with the atoms held where r²SCAN left them after a search in PBEsol, and corrected for its size", "program": "VASP 6.6.1, with our DFT code for the band gap and the permittivities, our DFT code for the step to the valence-band top, and pydefect 0.10.1 for the correction", "known_error": "Twenty donors' levels were 0.13 eV from measured ones on average, but the eight deeper than 0.1 eV were 0.3 off and the worst 1.2. Any check of this hybrid's levels against measurement, here or in the notes, used r²SCAN's step from the supercell's highest filled level to the valence-band top. None was repeated with the hybrid's own step, which is used here. That step is calculated in our DFT code, and is taken to be the same in VASP."}, "notes": ["Charges from +1 to −3 were calculated, in a supercell of 48 atoms whose images lie 10.5 Å apart. There, at one mean-value k-point, away from Γ, VASP relaxed 23 defect structures with PBEsol, and then, with r²SCAN, the best at each charge that the defect held. A relaxation stops, often at its first step in the second functional, once it is predicted to gain under 4 meV more in the first or 8 meV in the second, and that gain is counted. One that runs out of steps may have up to 50 meV left. The size correction (after Kumagai and Oba) uses a static permittivity of 21 to 32 by axis.", "Each charge's spin was chosen at a k-point that splits degenerate levels, and in PBEsol unless another came close there, so a higher one may be the true one. Only the nearest neighbours are listed, so longer bonds may be left out.", "HSE06 may make the gap of a non-magnetic compound of Fe far too wide, as it does pyrite's by over 1 eV, so levels may lie nearer one edge or both than is given."], "caution": "Some of these results are doubtful; see the notes after them.", "structure": {"cell": {"a": 5.246, "b": 6.246, "c": 3.88}, "sites": [["Fe", "2a", 0, 0, 0], ["Te", "4g", 0.2241, 0.363, 0]], "relaxed_in": "r²SCAN", "starting_structure": "a calculated one from the Materials Project"}, "values": {"host_band_gap_eV": 1.09, "stable_charges": [0, -2], "transition_levels": [{"charges": "0/-2", "above_valence_band_eV": 0.72, "below_conduction_band_eV": 0.37}]}, "ground_state": {"method": "r²SCAN", "program": "our DFT code", "energy_above_hull_meV_per_atom": 25, "magnetic_order": "none"}, "notes_on_the_results": {"notes": ["VASP then ran HSE06 on four of the defect's structures and on the perfect cell, with the atoms held. Those are the states that were stable in r²SCAN or might become so, and the hybrid hasn't tested any other charge. The valence-band top is the perfect cell's highest level, moved by HSE06's own step from its k-point to the true top, and the gap of 1.1 eV is HSE06's by our DFT code. These values leave out spin–orbit coupling, which narrows the ground state's gap by 0.02 eV. The step from the perfect cell's highest filled level to the valence-band top is 0.46 eV, by two HSE06 runs in our DFT code on r²SCAN's structures: the perfect supercell at its one k-point, and the crystal's own cell on a k-mesh. Having only one k-point shifts that level, usually downwards through the exact exchange, and counting the step from it cancels that error.", "As the Fermi level rises through the gap, the defect's charge goes from 0 to −2. (0/−2) lies 0.72 eV above the valence-band top and 0.37 eV below the conduction-band bottom. It takes more than one electron at once (negative U), and there the charge −1 lies 0.22 eV higher. No positive state was found to be stable in the gap.", "At a charge of 0, with three unpaired electrons and 58% of the atoms' spin on one Fe, it has 1 Fe at 1.95 Å, where Te had 3 Fe at 2.56 Å and 1 Te at 2.91 Å (of which 2 Fe are now 2.98 Å away and 1 Te is now 3.17 Å away), and lies 0.6 Å off the site. At a charge of −2, with one unpaired electron and 70% of the atoms' spin on one Fe, it has 2 Fe at 2.10 to 2.26 Å, where Te had 3 Fe at 2.56 Å and 1 Te at 2.91 Å (of which 1 Fe is now 3.22 Å away and 1 Te is now 3.15 Å away), and lies 0.7 Å off the site.", "At a charge of −2, HSE06 leaves a force of 0.7 eV/Å, net of any in the perfect cell, on an atom, so that state might gain up to some tenths of an eV by relaxing.", "The remaining notes are on the crystal's structure and ground state.", "In r²SCAN, a gap as narrow as this crystal's is often half the real one, or less."]}, "run_times": {"this_property": ["Our DFT code, r²SCAN single point (6 atoms, 72 k-points): 6 s on 4 vCPUs (AMD EPYC).", "Our DFT code, HSE06 single point with band energies (6 atoms, 175 k-points, bands at 8 k-points): 2.1 min on 16 vCPUs (AMD EPYC).", "Our DFT code, r²SCAN single point with band energies (6 atoms, 180 k-points, bands at 4 k-points): 8 s on 4 vCPUs (AMD EPYC).", "Our DFT code, r²SCAN DFPT Γ-point phonons, permittivity and Born charges with their ground state (6 atoms, 200 k-points, further k-points of its own for the field's response): 41 s on 16 vCPUs (AMD EPYC).", "pydefect, finite-size charge corrections, 25 runs: 2 to 3 s each on 4 vCPUs, summing to 58 s.", "Our DFT code, HSE06 single point of the perfect supercell for the step to the valence-band top (48 atoms, 1 k-point): 36 s on 16 vCPUs (Intel Xeon).", "Our DFT code, HSE06 single point with band edges for the step to the valence-band top (6 atoms, 140 k-points): 38 s on 16 vCPUs (Intel Xeon).", "Its runs, timed or not, include those on the perfect crystal, and the semilocal search for the defect's structures."]}}